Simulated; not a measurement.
{"formula": "Sc6Cu5Ge", "space_group": "Immm", "property": "Bader charges", "method": {"name": "r²SCAN, with Bader's analysis of the density", "program": "our DFT code", "known_error": "In our tests on over 100 crystals, our DFT code's and VASP's mean charges of an element differed by 0.01 e in the median, and by about 0.3 e at most, in perchlorates, where our DFT code's match a calculation with all the electrons."}, "notes": ["Sites are numbered by element in the order of the structure's list, and are given only where an element's atoms differ by 0.05 e or more.", "A Bader charge is not an oxidation state: in a salt it's usually smaller, and in an alloy it also counts how the atoms share the space.", "Our own script averages the atoms' charges, and gives any maximum of the density on a bond between two like atoms of a non-metal or metalloid to those atoms.", "Electrons between the atoms, as in an electride, count as an atom's unless the density has a maximum there."], "values": {"mean_charges_e": {"Sc": 1.5, "Cu": -1.44, "Ge": -1.8}, "charges_of_unlike_sites_e": {"Cu1": -1.36, "Cu2": -1.54, "Cu3": -1.37}, "mean_basin_volumes_Å3": {"Sc": 11.6, "Cu": 22.1, "Ge": 26.9}}, "structure": {"cell": {"a": 4.588, "b": 6.514, "c": 13.85}, "sites": [["Sc", "4g", 0, 0.2453, 0], ["Sc", "8l", 0, 0.2526, 0.3315], ["Cu", "2b", 0, 0.5, 0.5], ["Cu", "4i", 0, 0, 0.1657], ["Cu", "4j", 0.5, 0, 0.3282], ["Ge", "2c", 0.5, 0.5, 0]], "relaxed_in": "r²SCAN", "starting_structure": "a calculated one from the Alexandria database"}, "ground_state": {"method": "r²SCAN", "program": "our DFT code", "energy_above_hull_meV_per_atom": 37, "magnetic_order": "none"}, "run_times": {"this_property": ["Our DFT code, r²SCAN single point with Bader charges (12 atoms, 480 k-points): 18 s on 16 vCPUs (AMD EPYC)."]}}